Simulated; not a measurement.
{"formula": "Zr6RuSb2", "space_group": "P-62m", "property": "phonon-limited electrical resistivity", "method": {"name": "Harmonic phonons and their coupling to the electrons by linear response in r²SCAN, without spin–orbit coupling, and then the Boltzmann equation, whose result our own script scales to the converged plasma energy", "program": "dft", "known_error": "In our tests it gave 0.35 to 1.6 times the measured resistivities of 37 compounds, and typically 0.85 times."}, "notes": ["The mesh of phonons stands for a supercell 15 Å wide. The electrons' smearing of 0.4 eV, with which the phonons were calculated, can hide a weak charge-density wave. For the sums over the Fermi surface, the phonons and their coupling were interpolated onto a much denser mesh.", "The resistivity that is given without an axis is the inverse of the conductivity's mean over directions, the mean free path is a mean too, and the plasma energy a root mean square.", "In our tests on 20 superconductors, λ in r²SCAN was typically 1.5 times the value inferred from experiment."], "caution": "Some of these results are doubtful; see the notes after them.", "values": {"resistivity_300K_microohm_cm": 130, "resistivity_by_axis_300K_microohm_cm": {"a": 240, "c": 64}, "resistivity_rise_300K_percent_per_K": 0.35, "resistivity_77K_microohm_cm": 24, "resistivity_of_8nm_wire_along_best_of_three_axes_300K_microohm_cm": 69, "current_weighted_mean_free_path_300K_nm": 1.6, "drude_lifetime_300K_fs": 4.4, "electronic_thermal_conductivity_by_wiedemann_franz_300K_W_per_m_K": 5.8, "plasma_energy_eV": 3.0, "plasma_energy_by_axis_eV": {"a": 2.0, "c": 4.3}, "root_mean_square_fermi_speed_1e6_m_per_s": 0.28, "states_of_both_spins_at_fermi_level_per_eV_per_atom": 0.92, "electron_phonon_coupling_lambda": 0.95, "transport_electron_phonon_coupling": 1.05, "phonon_energy_below_which_half_of_the_transport_coupling_lies_meV": 11, "phonon_energy_below_which_half_of_the_resistivity_at_77K_lies_meV": 8.8}, "structure": {"cell": {"a": 7.874, "c": 3.649}, "sites": [["Zr", "3f", 0.4045, 0, 0], ["Zr", "3g", 0.7533, 0, 0.5], ["Ru", "1a", 0, 0, 0], ["Sb", "2d", "1/3", "2/3", 0.5]], "relaxed_in": "r²SCAN", "starting_structure": "a calculated one, made by putting other elements into a structure from the Materials Project or the Crystallography Open Database and relaxing it with the learned potential PET-OMat"}, "ground_state": {"method": "r²SCAN", "program": "dft", "energy_above_hull_meV_per_atom": 7, "magnetic_order": "none"}, "notes_on_the_results": {"notes": ["In μΩ cm, the resistivity is 1207 times the transport coupling, λ_tr, over the square of the plasma energy in eV, times 0.98 for how fully 300 K excites the phonons, and times 0.91 for the rest: the current favours the states that scatter least, and the bands change within kT of the Fermi level. The rise with temperature and the value at 77 K are by Ziman's formula, which at 77 K lay 10 to 80% above the full Boltzmann equation in our tests.", "The mean free path is so short that a real crystal's resistivity would begin to saturate, below the value given. The wire is a square one along c, the best of three directions at right angles, whose walls scatter every electron diffusely. Wires in other directions may differ: in our two tests on cubic metals, they gave up to 7% more in NiAl, and about twice as much in ReO₃.", "The mean free path isn't scaled to the converged plasma energy, and its convergence with the mesh for the Fermi surface wasn't checked. With an eighth of the points on the mesh for the Fermi surface, the resistivity comes out 1% higher, and the wire's differs by 2%. The full mesh's density of states is within 3% of the converged one. The phonons' own mesh wasn't refined."]}, "run_times": {"this_property": ["r²SCAN single point, 2 runs (9 atoms): 12 s (63 k-points) and 29 s (686 k-points) on 4 vCPUs (Intel Xeon).", "r²SCAN relaxation (9 atoms, 250 k-points, 2 steps): 43 s on 4 vCPUs (Intel Xeon).", "r²SCAN DFPT electron–phonon coupling with its ground state, Boltzmann resistivity and Eliashberg equations (9 atoms, 128 k-points, 16-point q-mesh, 3,456-point fine k- and q-mesh): 9.2 min on 60 vCPUs (Intel Xeon).", "Together these used 9.3 vCPU-hours."]}}